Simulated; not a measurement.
{"formula": "YSc2ZnO", "space_group": "P4/mmm", "property": "optical response and colour of a metal", "method": {"name": "r²SCAN", "program": "dft", "known_error": "In our tests on 21 metals, its reflectance near 633 nm missed the measured one by 4 percentage points in the median, but by 19 to 28 in copper, TiN and AuAl₂, and in an earlier test by 38 in VN."}, "notes": ["The spectrum is that of independent particles, without local fields or spin–orbit coupling. The free electrons' damping isn't calculated, but taken as 0.1 eV. The transitions between bands are smeared by 0.1 eV, and their lifetimes, which would smooth peaks and dips, are left out.", "A reflectance is a flat surface's at normal incidence, and the colour is that of its mirror reflection in daylight. They and ε are means over polarisations. The film is free-standing and has that mean ε, and the sunlight is AM1.5G. The sphere is far smaller than the wavelength, and a value for a range is a mean over photon energy.", "The lowest plasmon is taken as the first energy at which ε₁ rises through zero with an ε₂ under 2, or under 5 if that zero is sharp. The strongest peak of energy loss can lie far higher. Over 8 eV ε₁ often grazes zero, so the plasmon can be many eV wide, and another zero could have counted. Its energy hasn't been tested against measurement."], "values": {"unscreened_plasma_energy_of_free_electrons_eV": 3.0, "polarisation_of_plasmon_and_onset": "none, as they are those of the mean ε", "lowest_plasmon_eV": 9.16, "interband_onset_eV": null, "reflectance_percent": {"450 nm": 53, "550 nm": 54, "633 nm": 55, "650 nm": 56}, "permittivity_at_633_nm": {"ε1": 0.58, "ε2": 23}, "interband_ε2": {"0.5 eV": 5.9, "0.75 eV": 13, "1 eV": 17, "1.25 eV": 24, "1.5 eV": 21, "2 eV": 22, "3 eV": 9.0, "5 eV": 6.9}, "colour_CIELAB": {"L*": 79, "a*": 1, "b*": 2, "C*": 2}, "sunlight_absorbed_by_an_opaque_piece_percent": 49, "daylight_through_a_10_nm_film_percent": 24, "width_of_hyperbolic_range_eV": 0.0, "absorption_of_a_small_sphere_in_water_um2_per_um3": {"400 to 700 nm": 19, "700 to 1350 nm": 4.1}, "mean_interband_ε2_from_800_to_2500_nm": 17}, "structure": {"cell": {"a": 4.394, "c": 4.648}, "sites": [["Y", "1a", 0, 0, 0], ["Sc", "2e", 0, 0.5, 0.5], ["Zn", "1c", 0.5, 0.5, 0], ["O", "1b", 0, 0, 0.5]], "relaxed_in": "r²SCAN", "starting_structure": "a calculated one from the Alexandria database"}, "ground_state": {"method": "r²SCAN", "program": "dft", "energy_above_hull_meV_per_atom": 45, "magnetic_order": "none"}, "notes_on_the_results": {"notes": ["The free electrons' plasma energy is 3.00 eV (3.0 across c and 3.1 along c). The mean ε₁ first rises through zero at 0.53 eV, but with an ε₂ of 13 that is too damped to count as a plasmon. The lowest zero that is sharp, or has little loss, is the plasmon at 9.16 eV. By axis, the lowest plasmons are: none under 8 eV (a zero at 0.54 eV is too damped) across c and 7.72 eV (a zero at 0.51 eV is too damped) along c.", "Up to 8 eV, the mean ε₂ of the transitions between bands has local peaks of 26 at 1.8 eV and 7.8 at 5.6 eV. It is already over 1 at 0.3 eV, the lowest energy that is looked at, so no onset is given. A clear window, in which it stays under 1 just above the plasmon, is looked for only where the plasmon lies under 5 eV.", "At 633 nm, depending on the polarisation, it reflects 57% across c and 53% along c, a contrast of 4 points.", "Between 0.5 and 5 eV, a small sphere of it in water absorbs with its most prominent peak at 4.20 eV, where its cross-section for each volume is 62 μm² per μm³ and ε is −2.0 + 6.7i for the polarisation that absorbs most. The sphere's plasmon needs ε₁ near −3.5 and a small ε₂.", "From 4.20 eV to 5.51 eV, ε₁ is negative for one polarisation and positive for another, and that is the widest of several such stretches. But to count as hyperbolic it has to be larger in size than ε₂ in both, and no such range is 0.05 eV wide. Within that stretch it comes nearest at 4.99 eV, where ε is 2.8 + 7.1i across c and −2.6 + 6.3i along c."]}, "run_times": {"this_property": ["r²SCAN single point with independent-particle optics (5 atoms, 640 k-points, 320-point k-mesh for the optics, 69 bands, k·p interpolation between the k-points): 31 s on 4 vCPUs (AMD EPYC)."]}}